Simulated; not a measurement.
{"material": "amorphous SiO₂/largely crystalline HfO₂ with an oxide layer of 75% Ca and 25% Nb", "family": "dipole layers between amorphous silica and largely crystalline hafnia", "design": {"dopant": "Nb", "codopant": "Ca", "share": 75}, "added_cations_1e14_per_cm2": {"Ca": 5.44, "Nb": 1.81}, "method": "Learned potentials made this structure. NEP89 quenched the two films, and PET-MAD relaxed them, and then, with every mass set to 25 u, melted the middle of the stack at 5000 K, held it at 3200 K for 4.5 ps, cooled it to 1400 K in 9 ps and then to 100 K, and relaxed it. r²SCAN at 500 eV (PAW, Γ point, dipole correction) then relaxed it for up to 12 steps, towards 0.12 eV/Å. Atoms tagged 0 stayed where the potentials put them, and those tagged 2 moved as one body. The undoped stacks' and crystalline oxides' values were calculated beforehand in the DFT code, with the same PAW files. A threshold shift is the vacuum step of a blank, which is the same stack with a layer of HfO₂, less this stack's.", "check_against_measurements": "This method missed its check: for six elements, differences between mean shifts were 0.32 V off, where 0.25 was allowed and predicting no change gives 0.44. That supports a large change's direction, and not its size. The other quantities are unchecked. No measured shift was compared for Ca. No measured shift was compared for Nb.", "limits": "There is no silicon channel, gate metal or fixed charge, and the layer was put at the interface by hand. The potentials have no explicit long-range electrostatics. PET-MAD's energies favour large dipoles more than r²SCAN's do, so it probably exaggerates differences between layers. The slab's free faces can set its gap. The melt's height is fixed by an assumed volume for each oxide, which the added thickness mostly repeats.", "note": "This is one small glass. Its step scatters from glass to glass by 0.6 to 1.2 V, depending on the layer, so only the mean of many is a prediction. A state's shares are as the DFT code divides it among the atoms, and another division would give other shares.", "zero_of_the_shifts": "The blank only adds HfO₂ to HfO₂, which should shift nothing, yet its vacuum step lies 0.26 ± 0.05 V from that of the stack with no layer, for an unknown cause. So the zero of these shifts is unsure by about that much, and those from the blank were mostly more negative than the measured ones.", "threshold_shift_of_all_cells_V": {"mean": -0.777, "standard_error": 0.077, "cells": 128, "mean_from_the_stack_with_no_layer": -0.513}, "r2SCAN": {"vacuum_step_hafnia_less_silica_eV": 0.233, "slab_gap_eV": 2.62, "highest_filled_state_shares": {"O": 0.95, "Si": 0.0, "Hf": 0.05, "Ca": 0.0, "Nb": 0.0}, "lowest_empty_state_shares": {"O": 0.35, "Si": 0.01, "Hf": 0.0, "Ca": 0.02, "Nb": 0.62}, "threshold_shift_V": -1.908, "largest_force_left_eV_per_angstrom": 0.079, "dopants": {"Ca": {"effective_coordination_number": 5.11, "oxygen_bond_angstrom": 2.318, "share_of_its_oxygens_on_Si": 0.71, "share_of_its_oxygens_on_Hf": 0.25}, "Nb": {"effective_coordination_number": 4.41, "oxygen_bond_angstrom": 1.909, "share_of_its_oxygens_on_Si": 0.5, "share_of_its_oxygens_on_Hf": 0.12}}, "Si_O_Si_bridges": 37, "oxygens_on_one_Si": 22, "O_O_bonds": 0}, "structure_from_the_learned_potentials": {"cell_angstrom": [10.5, 10.5, 29.0], "elements": "O O O Si O O O Si Si Si O O O O Si O O O O O O O O O O Si Si O O O Si Si O Si O O Si O O O Si Si Si O Si O O Si O O O O O O O O Si O Si O O Si Si O Si O Si Si O Si O O O Hf O O Hf O O Hf O O O Hf O O Hf Hf Hf O O Hf Hf O O O Hf Hf O O O O O O O Hf O Hf Hf Hf O O O O O O O Hf O O Hf O O Hf O Hf O O O Hf Hf O Hf O O O O O O O O Hf Hf O Ca O O O Ca O O O Ca O Ca O Nb Ca O Nb O O Ca", "tags": "1001110110101101100000101001101011100010000010100111001000101100001101112212211111121222211122112122221221111212122211112211211111112121122221211111111111111111111", "positions_angstrom": [[8.936, 10.213, 11.936], [8.244, 7.063, 5.148], [1.873, 1.411, 6.967], [1.15, 8.845, 14.979], [1.821, 8.9, 13.541], [2.251, 6.315, 10.162], [1.326, 9.439, 7.236], [7.082, 4.443, 13.132], [10.13, 2.782, 9.61], [7.905, 9.722, 8.443], [3.271, 3.944, 13.091], [9.821, 8.393, 6.426], [6.63, 9.153, 12.395], [4.416, 0.412, 15.71], [4.308, 3.884, 6.356], [5.825, 3.104, 10.082], [7.393, 5.874, 9.348], [9.495, 9.501, 8.772], [7.973, 9.884, 5.232], [5.726, 4.216, 5.632], [7.394, 2.097, 5.5], [3.8, 10.243, 7.461], [0.929, 0.799, 12.165], [7.485, 3.846, 7.549], [8.371, 7.68, 11.011], [7.238, 3.66, 5.936], [0.405, 1.994, 6.716], [2.521, 1.372, 17.617], [7.768, 5.288, 11.927], [1.698, 5.361, 7.703], [5.279, 8.191, 12.299], [2.68, 9.256, 8.084], [6.643, 2.943, 12.575], [2.844, 0.785, 16.144], [9.329, 1.873, 10.754], [7.784, 0.582, 7.562], [1.443, 4.853, 6.172], [3.001, 4.612, 5.662], [1.086, 2.998, 10.167], [8.394, 4.509, 5.158], [8.338, 4.94, 8.407], [3.43, 1.327, 7.356], [1.965, 6.646, 8.642], [0.536, 7.417, 8.699], [7.875, 9.166, 11.375], [4.382, 4.26, 7.96], [9.305, 4.178, 9.459], [0.031, 8.687, 7.828], [7.431, 8.528, 7.404], [2.323, 9.674, 9.599], [4.071, 9.1, 11.848], [9.239, 1.881, 13.466], [0.649, 3.451, 6.079], [0.347, 5.81, 5.369], [7.242, 9.848, 9.932], [4.195, 2.248, 6.269], [9.213, 5.822, 5.684], [9.158, 5.789, 7.311], [7.304, 6.428, 10.871], [9.852, 1.128, 5.836], [9.787, 7.002, 17.205], [6.021, 0.449, 16.076], [8.248, 0.815, 6.008], [3.086, 7.684, 8.023], [8.273, 8.459, 5.989], [10.147, 2.132, 8.111], [0.939, 6.939, 17.246], [4.465, 3.352, 9.267], [3.798, 1.894, 8.828], [9.868, 1.075, 12.225], [1.982, 9.939, 15.897], [5.828, 7.016, 11.225], [9.226, 0.993, 21.577], [5.302, 9.829, 22.278], [5.237, 1.956, 19.735], [4.028, 2.687, 23.475], [5.501, 6.15, 21.965], [10.164, 1.864, 16.284], [7.259, 6.898, 20.974], [1.724, 4.425, 19.632], [10.321, 5.424, 19.856], [3.317, 3.946, 18.458], [6.823, 9.838, 15.235], [2.922, 7.712, 23.221], [7.536, 7.922, 17.557], [1.134, 4.363, 21.782], [5.395, 2.616, 21.935], [7.856, 0.95, 23.113], [0.464, 6.359, 21.765], [5.506, 4.907, 13.251], [7.961, 7.015, 15.062], [6.781, 0.556, 19.422], [2.682, 4.366, 23.084], [3.483, 9.667, 23.67], [8.966, 3.672, 21.228], [4.957, 6.477, 19.57], [0.063, 2.561, 22.042], [10.079, 1.2, 18.165], [6.101, 8.098, 22.766], [6.95, 5.937, 23.462], [3.888, 4.27, 21.439], [6.416, 4.335, 21.558], [1.131, 8.004, 18.492], [8.816, 9.471, 23.075], [1.227, 8.307, 22.312], [7.76, 5.824, 16.649], [2.901, 9.938, 19.62], [6.551, 7.701, 19.308], [8.939, 4.169, 19.161], [8.077, 7.571, 22.636], [4.855, 7.405, 13.682], [9.224, 2.62, 23.594], [8.701, 4.033, 16.914], [1.551, 2.696, 23.647], [1.652, 6.121, 23.526], [1.206, 0.704, 22.106], [3.642, 7.513, 17.713], [9.566, 8.495, 18.742], [2.466, 1.884, 15.047], [5.844, 5.464, 16.72], [10.313, 9.8, 21.513], [3.955, 7.74, 21.563], [7.729, 5.673, 18.746], [3.285, 1.359, 19.543], [6.239, 0.007, 23.852], [4.128, 5.607, 17.607], [5.552, 9.324, 20.141], [0.233, 3.175, 18.599], [3.602, 3.903, 10.526], [3.12, 7.984, 19.554], [8.572, 2.605, 15.342], [9.674, 7.88, 20.961], [7.988, 4.263, 22.96], [0.056, 10.206, 19.562], [6.519, 0.888, 21.548], [2.121, 6.347, 20.385], [8.348, 1.863, 18.898], [6.749, 2.702, 23.443], [9.38, 5.996, 22.972], [3.905, 0.89, 21.599], [4.107, 5.978, 23.484], [8.373, 8.759, 15.774], [2.781, 1.086, 23.246], [9.324, 9.926, 17.349], [7.063, 1.514, 10.938], [10.076, 9.152, 14.849], [1.407, 7.426, 15.77], [1.572, 5.503, 17.622], [2.359, 1.156, 10.518], [1.852, 2.439, 20.372], [6.82, 1.836, 15.744], [7.944, 4.356, 14.455], [3.048, 0.21, 13.468], [4.273, 1.545, 12.017], [1.686, 4.697, 11.49], [2.321, 6.303, 12.999], [3.773, 5.824, 13.946], [1.651, 3.419, 16.507], [3.351, 5.263, 15.636], [4.694, 3.301, 12.076], [7.974, 9.369, 19.718], [6.074, 0.162, 17.66], [2.058, 8.206, 11.46]]}, "structure_after_r2SCAN": {"cell_angstrom": [10.5, 10.5, 29.0], "elements": "O O O Si O O O Si Si Si O O O O Si O O O O O O O O O O Si Si O O O Si Si O Si O O Si O O O Si Si Si O Si O O Si O O O O O O O O Si O Si O O Si Si O Si O Si Si O Si O O O Hf O O Hf O O Hf O O O Hf O O Hf Hf Hf O O Hf Hf O O O Hf Hf O O O O O O O Hf O Hf Hf Hf O O O O O O O Hf O O Hf O O Hf O Hf O O O Hf Hf O Hf O O O O O O O O Hf Hf O Ca O O O Ca O O O Ca O Ca O Nb Ca O Nb O O Ca", "tags": "1001110110101101100000101001101011100010000010100111001000101100001101112212211111121222211122112122221221111212122211112211211111112121122221211111111111111111111", "positions_angstrom": [[9.008, 10.204, 11.859], [8.244, 7.063, 5.148], [1.873, 1.411, 6.967], [1.158, 8.755, 14.922], [1.814, 8.834, 13.476], [2.258, 6.279, 10.147], [1.326, 9.439, 7.236], [7.174, 4.41, 13.112], [10.181, 2.806, 9.6], [7.905, 9.722, 8.443], [3.372, 3.907, 13.114], [9.821, 8.393, 6.426], [6.718, 9.132, 12.408], [4.439, 0.326, 15.705], [4.308, 3.884, 6.356], [5.876, 3.043, 10.029], [7.394, 5.873, 9.339], [9.495, 9.501, 8.772], [7.973, 9.884, 5.232], [5.726, 4.216, 5.632], [7.394, 2.097, 5.5], [3.8, 10.243, 7.461], [0.988, 0.806, 12.166], [7.485, 3.846, 7.549], [8.426, 7.664, 10.978], [7.238, 3.66, 5.936], [0.405, 1.994, 6.716], [2.498, 1.22, 17.615], [7.83, 5.278, 11.904], [1.698, 5.361, 7.703], [5.364, 8.17, 12.347], [2.68, 9.256, 8.084], [6.724, 2.926, 12.525], [2.865, 0.7, 16.131], [9.408, 1.89, 10.746], [7.784, 0.582, 7.562], [1.443, 4.853, 6.172], [3.001, 4.612, 5.662], [1.153, 3.022, 10.122], [8.394, 4.509, 5.158], [8.338, 4.94, 8.407], [3.43, 1.327, 7.356], [1.965, 6.646, 8.642], [0.536, 7.417, 8.699], [7.931, 9.145, 11.362], [4.382, 4.26, 7.96], [9.327, 4.184, 9.441], [0.031, 8.687, 7.828], [7.431, 8.528, 7.404], [2.341, 9.678, 9.598], [4.155, 9.083, 11.892], [9.256, 1.838, 13.439], [0.649, 3.451, 6.079], [0.347, 5.81, 5.369], [7.25, 9.826, 9.929], [4.195, 2.248, 6.269], [9.213, 5.822, 5.684], [9.158, 5.789, 7.311], [7.346, 6.423, 10.867], [9.852, 1.128, 5.836], [9.845, 6.86, 17.156], [6.05, 0.355, 16.046], [8.248, 0.815, 6.008], [3.086, 7.684, 8.023], [8.273, 8.459, 5.989], [10.147, 2.132, 8.111], [0.996, 6.816, 17.196], [4.503, 3.338, 9.266], [3.798, 1.894, 8.828], [9.926, 1.065, 12.21], [2.012, 9.866, 15.797], [5.879, 7.011, 11.239], [9.252, 0.815, 21.551], [5.328, 9.652, 22.252], [5.267, 1.768, 19.703], [4.054, 2.509, 23.449], [5.527, 5.972, 21.939], [10.159, 1.713, 16.249], [7.272, 6.736, 20.947], [1.765, 4.257, 19.618], [10.362, 5.258, 19.829], [3.348, 3.802, 18.419], [6.838, 9.751, 15.18], [2.947, 7.535, 23.196], [7.581, 7.787, 17.505], [1.16, 4.185, 21.756], [5.421, 2.439, 21.909], [7.881, 0.772, 23.087], [0.49, 6.182, 21.739], [5.603, 4.875, 13.247], [8.005, 6.924, 15.019], [6.825, 0.39, 19.407], [2.707, 4.188, 23.058], [3.508, 9.49, 23.644], [8.996, 3.498, 21.189], [4.998, 6.298, 19.523], [0.089, 2.383, 22.016], [10.132, 1.034, 18.143], [6.127, 7.921, 22.741], [6.976, 5.76, 23.436], [3.914, 4.092, 21.413], [6.442, 4.158, 21.532], [1.182, 7.859, 18.457], [8.841, 9.294, 23.049], [1.253, 8.13, 22.286], [7.823, 5.734, 16.618], [2.92, 9.77, 19.601], [6.597, 7.527, 19.27], [8.986, 4.024, 19.14], [8.102, 7.394, 22.61], [4.972, 7.382, 13.726], [9.25, 2.442, 23.569], [8.736, 3.918, 16.887], [1.576, 2.518, 23.621], [1.678, 5.944, 23.5], [1.231, 0.526, 22.081], [3.686, 7.363, 17.691], [9.614, 8.328, 18.718], [2.511, 1.828, 15.055], [5.902, 5.36, 16.671], [10.339, 9.622, 21.488], [3.981, 7.562, 21.538], [7.8, 5.564, 18.719], [3.311, 1.177, 19.541], [6.265, -0.171, 23.827], [4.2, 5.464, 17.614], [5.576, 9.143, 20.09], [0.266, 3.028, 18.553], [3.674, 3.894, 10.542], [3.151, 7.821, 19.538], [8.595, 2.514, 15.36], [9.708, 7.708, 20.912], [8.014, 4.086, 22.934], [0.076, 10.04, 19.539], [6.544, 0.711, 21.522], [2.156, 6.178, 20.361], [8.399, 1.686, 18.864], [6.775, 2.525, 23.417], [9.406, 5.818, 22.946], [3.931, 0.713, 21.573], [4.132, 5.8, 23.458], [8.386, 8.669, 15.745], [2.807, 0.909, 23.22], [9.38, 9.767, 17.317], [7.156, 1.496, 10.925], [10.085, 9.057, 14.793], [1.446, 7.347, 15.721], [1.61, 5.378, 17.576], [2.409, 1.161, 10.546], [1.864, 2.26, 20.341], [6.82, 1.757, 15.701], [8.065, 4.276, 14.406], [3.1, 0.12, 13.496], [4.319, 1.518, 12.039], [1.774, 4.671, 11.53], [2.488, 6.28, 12.962], [3.89, 5.781, 13.974], [1.646, 3.315, 16.519], [3.401, 5.186, 15.618], [4.773, 3.261, 12.085], [8.008, 9.195, 19.676], [6.156, 0.042, 17.616], [2.171, 8.155, 11.449]]}, "run_times": ["melt and quench of 2 cells with the learned potential PET-MAD, 64 runs (163 atoms): 3,437 to 7,328 s each on 4 vCPUs (AMD EPYC).", "r²SCAN relaxation, 128 runs (163 atoms): 124 to 927 s each on 16 vCPUs (AMD EPYC, Intel Xeon).", "HSE06 single point, 4 runs (163 atoms): 582 to 1,084 s each on 16 vCPUs (AMD EPYC, Intel Xeon)."]}